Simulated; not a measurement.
{"formula": "NaGaGe2O6", "space_group": "C2/c", "property": "Bader charges", "method": {"name": "r²SCAN, with Bader's analysis of the density", "program": "our DFT code", "known_error": "In our tests on over 100 crystals, our DFT code's and VASP's mean charges of an element differed by 0.01 e in the median, and by about 0.3 e at most, in perchlorates, where our DFT code's match a calculation with all the electrons."}, "notes": ["A Bader charge is not an oxidation state: in a salt it's usually smaller, and in an alloy it also counts how the atoms share the space.", "Our own script averages the atoms' charges, and gives any maximum of the density on a bond between two like atoms of a non-metal or metalloid to those atoms.", "The remaining notes are on the crystal's structure and ground state.", "The gap in r²SCAN is typically 20 to 30% too narrow, by our tests."], "structure": {"cell": {"a": 9.92, "b": 8.81, "c": 5.465, "beta": 107.34}, "sites": [["Na", "4e", 0, 0.1959, 0.25], ["Ga", "4e", 0, 0.593, 0.25], ["Ge", "8f", 0.2116, 0.0962, 0.7734], ["O", "8f", 0.1034, 0.4188, 0.1269], ["O", "8f", 0.1374, 0.0132, 0.9946], ["O", "8f", 0.142, 0.2749, 0.692]], "relaxed_in": "r²SCAN", "starting_structure": "a measured one from the Crystallography Open Database"}, "values": {"mean_charges_e": {"Na": 0.89, "Ga": 2.05, "Ge": 2.5, "O": -1.32}, "mean_basin_volumes_Å3": {"Na": 8.1, "Ga": 7.1, "Ge": 7.5, "O": 14.0}}, "ground_state": {"method": "r²SCAN", "program": "our DFT code", "energy_above_hull_meV_per_atom": 0, "magnetic_order": "none"}, "run_times": {"this_property": ["Our DFT code, r²SCAN single point with Bader charges (20 atoms, 168 k-points): 12 s on 16 vCPUs (AMD EPYC)."]}}